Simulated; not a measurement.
{"formula": "SrIrAgGe", "space_group": "P4/nmm", "property": "relaxed structure and formation energy", "method": {"name": "r²SCAN", "program": "our DFT code", "known_error": "On alloys and other crystals with few anions or none in our tests, it missed measured formation enthalpies by 0.05 eV per atom and volumes by 1.5% on average. Its competing phases and elements may have used any of our builds. Put on one zero, their energies agreed within 0.13 meV per atom in nine of ten, but about one magnetic run in fifty ended in another state."}, "notes": ["A learned potential took the relaxation's first steps, and DFT finished it. No distortion of lower symmetry was looked for, except any that an order of spins or orbitals brings, so the crystal may be unstable against one.", "The values with spin–orbit coupling rest on a further run, with no atom moved. All the others leave it out. In our tests on six compounds, our DFT code and VASP differed by 0.01 eV per atom on average in the coupling's effect on the formation energy.", "The hull is built from a list of measured and predicted phases of these elements, in the same method. Most of those were relaxed by a learned potential and then loosely by DFT, which in a few left the potential's cell as it was.", "In our tests the cohesive energies of 22 transition metals missed by 0.4 eV per atom on average, and a compound carries its elements' errors in proportion.", "The states at the Fermi level are averaged over about 0.1 eV.", "The formation energy is relative to fcc Sr (ferromagnetic in r²SCAN, unlike the real metal; the moments lower that metal by about 8 meV per Sr atom), fcc Ir, fcc Ag and diamond Ge.", "Our list of phases has no other structure of this formula, so none was compared."], "values": {"formation_energy_eV_per_atom": -0.472, "energy_above_hull_meV_per_atom": 87, "cohesive_energy_eV_per_atom": 4.39, "band_gap_eV": 0.0, "states_at_fermi_level_per_eV_per_atom": 0.43, "unenhanced_sommerfeld_coefficient_mJ_per_K2_per_mol_of_atoms": 1.0, "density_g_per_cm3": 8.34, "volume_Å3_per_atom": 22.92, "magnetic_order": "none", "formation_energy_with_spin_orbit_eV_per_atom": -0.46, "band_gap_with_spin_orbit_eV": 0.0, "states_at_fermi_level_with_spin_orbit_per_eV_per_atom": 0.42, "dimensions_of_bonding": 3, "is_polar": false, "nearest_neighbours_Å": {"Ir–Ge": 2.46, "Ag–Ag": 2.91, "Sr–Ge": 3.23}, "neighbours": {"Sr": "4 Ge at 3.23 Å, 4 Ag at 3.37 Å and 4 Ir at 3.43 Å", "Ir": "4 Ge at 2.46 Å, 4 Ir at 2.91 Å and 4 Sr at 3.43 Å", "Ag": "4 Ag at 2.91 Å and 4 Sr at 3.37 Å", "Ge": "4 Ir at 2.46 Å and 4 Sr at 3.23 Å"}, "shortest_distances_of_other_pairs_Å": {"Ge–Ge": 3.96}, "lowest_mixture_of_other_formulas": [{"formula": "SrIr2Ge2", "space_group": "I4/mmm", "share_of_atoms": 0.625, "formation_energy_eV_per_atom": -0.721, "structure_is_from": "the Materials Project"}, {"formula": "SrAg2", "space_group": "Imma", "share_of_atoms": 0.375, "formation_energy_eV_per_atom": -0.287, "structure_is_from": "the Materials Project"}], "energy_above_that_mixture_meV_per_atom": 87}, "structure": {"origin_choice": 2, "cell": {"a": 4.109, "c": 10.858}, "sites": [["Sr", "2c", 0.25, 0.25, 0.2535], ["Ir", "2a", 0.75, 0.25, 0], ["Ag", "2b", 0.75, 0.25, 0.5], ["Ge", "2c", 0.25, 0.25, 0.8762]], "relaxed_in": "r²SCAN", "before_relaxation": {"source": "a calculated one from the Alexandria database", "space_group": "P4/nmm", "origin_choice": 2, "cell": {"a": 4.151, "c": 10.865}, "sites": [["Sr", "2c", 0.25, 0.25, 0.2521], ["Ir", "2a", 0.75, 0.25, 0], ["Ag", "2b", 0.75, 0.25, 0.5], ["Ge", "2c", 0.25, 0.25, 0.8743]]}}, "notes_on_the_results": {"notes": ["No lower state came from starting with parallel or opposed spins."]}, "run_times": {"relaxation_and_ground_state": ["The learned potential PET-MAD, first guess at the structure, which DFT may not use (8 atoms): 11 s on 4 vCPUs (AMD EPYC).", "Our DFT code, r²SCAN single point, 10 runs: from 8 s (8 atoms, 64 k-points, spin-polarised) to 27 s (16 atoms, 98 k-points, spin-polarised, light settings) on 4 vCPUs, summing to 2.2 min.", "Our DFT code, r²SCAN single point, 2 runs (16 atoms, spin-polarised, light settings): 15 s (108 k-points) and 23 s (100 k-points) on 16 vCPUs.", "Our DFT code, r²SCAN relaxation (8 atoms, 196 k-points, 5 steps): 17 s on 4 vCPUs (AMD EPYC).", "Our DFT code, r²SCAN single point with band energies (8 atoms, 256 k-points, bands at 126 k-points): 19 s on 4 vCPUs (AMD EPYC).", "Our DFT code, r²SCAN single point with density of states (8 atoms, 147 k-points, 1,176-point k-mesh for the density of states): 16 s on 4 vCPUs (Intel Xeon).", "Our DFT code, r²SCAN+SOC single point with density of states (8 atoms, 147 k-points, 1,176-point k-mesh for the density of states): 21 s on 16 vCPUs (Intel Xeon).", "Together these used 29 vCPU-minutes."]}}